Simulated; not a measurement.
{"formula": "Ca3GeN", "space_group": "Pm-3m", "property": "phonon-limited electrical resistivity", "method": {"name": "An attempt at harmonic phonons and their coupling to the electrons by linear response in r²SCAN, without spin–orbit coupling, and then at the Boltzmann equation, whose result our own script scales to the converged plasma energy", "program": "dft", "known_error": "In our tests it gave 0.35 to 1.6 times the measured resistivities of 37 compounds, and typically 0.85 times."}, "notes": ["The DFT code relaxed the crystal again in r²SCAN, where its volume is the same. Linear response gave its harmonic phonons and their coupling to the electrons, on a mesh that stands for a supercell 14 Å wide. The electrons' smearing of 0.4 eV, with which the phonons were calculated, can hide a weak charge-density wave. For the sums over the Fermi surface, the phonons and their coupling were interpolated onto a much denser mesh."], "caution": "Some of these results are doubtful; see the notes after them.", "structure": {"cell": {"a": 4.792}, "sites": [["Ca", "3c", 0, 0.5, 0.5], ["Ge", "1a", 0, 0, 0], ["N", "1b", 0.5, 0.5, 0.5]], "relaxed_in": "r²SCAN", "starting_structure": "a measured one from the Crystallography Open Database"}, "values": {"resistivity_300K_microohm_cm": null}, "ground_state": {"method": "r²SCAN", "program": "dft", "energy_above_hull_meV_per_atom": 0, "magnetic_order": "ferromagnetic", "kind_of_order_is_decided_in_this_method": false}, "notes_on_the_results": {"notes": ["No value is given. The ground state has moments, which a run in PBEsol didn't keep, and this calculation is of the crystal without them.", "The run's numbers follow all the same. They may be far off.", "By the Boltzmann equation, phonons give a perfect crystal 62.8 μΩ cm at 300 K.", "Carriers, in r²SCAN: a plasma energy of 2.94 eV, 0.89 states per eV per atom at the Fermi level, and a root mean square speed of 0.29 × 10⁶ m/s. The density of states is averaged over much less than 0.1 eV, and a mean over that range differs from it.", "Scattering: λ = 0.42, and λ_tr = 0.51 with each collision counted by how much it turns the current. Half of λ_tr comes from phonons under 12.9 meV. The lifetime, by Drude's formula, is 8.98 fs.", "In μΩ cm, the resistivity is 1207 λ_tr over the square of the plasma energy in eV, times 0.94 for how fully 300 K excites the phonons, and times 0.93 for the rest: the current favours the states that scatter least, and the bands change within kT of the Fermi level. With only the temperature and the phonons' excitation changed, as in Ziman's formula, it rises by 0.369% per K at 300 K, and falls to 10 μΩ cm at 77 K, where that formula errs high. Half of the resistivity at 77 K comes from phonons under 12.0 meV.", "The mean free path, weighted by the current, is 3.91 nm. A square wire 8 nm wide along an edge of the cubic cell would have 88.9 μΩ cm, if its walls scatter every electron diffusely. Wires in other directions may differ: in our two tests on cubic metals, they gave up to 7% more in NiAl, and about twice as much in ReO₃.", "By Drude's formula, the resistivity is scaled from the plasma energy on the Fermi surface's mesh to the converged one. The mean free path isn't scaled, and its change with the mesh isn't given. With an eighth of the points on the mesh for the Fermi surface, the resistivity comes out 4% lower, and the wire's differs by 4%. The full mesh's density of states is within 3% of the converged one. The phonons' own mesh wasn't refined. The phonons were calculated directly at none of the wavevectors that would double the primitive cell, so an instability there could be missed.", "The Fermi level lies on a narrow peak, where the density of states is 30% above its mean over about 0.2 eV either way. The smeared phonons don't feel that peak, and scattering would wash it out, so λ may be too high.", "The remaining notes are on the crystal's structure and ground state.", "The magnetic order is undecided, since the lowest states are too close to rank with confidence. DFT often gives a metal weak moments that the real one lacks, so this one's may not be real."]}, "run_times": {"this_property": ["r²SCAN single point, 2 runs (5 atoms): 4 s (5×5×5 k-mesh) and 6 s (864 k-points) on 4 vCPUs (AMD EPYC).", "r²SCAN relaxation (5 atoms, 500 k-points, 3 steps): 7 s on 4 vCPUs (AMD EPYC).", "r²SCAN DFPT electron–phonon coupling with its ground state, Boltzmann resistivity and Eliashberg equations (5 atoms, 9×9×9 k-mesh, 3×3×3 q-mesh, 20×20×20 fine k- and q-mesh): 17 min on 16 vCPUs (AMD EPYC).", "Together these used 4.6 vCPU-hours."]}}